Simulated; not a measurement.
{"subject": "Diffusion of one Mo adatom on W(110) with Pb in a quarter of its top layer", "series": ["Adatoms on W(110) with Pb in a quarter of its top layer, in which the adatom changes", "Mo adatoms on W(110), with a solute in a quarter of its top layer, in which the solute changes"], "substrate": "The cell has Pb₄W₆₀ and one adatom, in 10.95 × 10.95 Å at 109°, and is 22.2 Å high. It was cut from the bcc crystal (a = 3.162 Å in r²SCAN+rVV10), with close-packed rows along x, and its lowest 32 atoms are held. The added element's arrangement is a chosen model, p(2×2), and wasn't compared with others, such as mixed, clustered or misfitted ones. The clean slab was relaxed in each semilocal method, also from one random shake, which found nothing lower by over 0.02 eV. No other reconstruction was tried, whatever the real face does.", "method": {"r²SCAN+rVV10": "Plane-wave PAW in the DFT code, with a cutoff of 450 eV (the middle of a smooth one), 3 × 3 k-points centred on Γ, Gaussian smearing of 0.15 eV extrapolated to zero, and a dipole correction. Spin is collinear, with a free moment. Each site and saddle is converged to 0.03 eV/Å on DFT's own forces, and each saddle's DFT curvature along its path is negative or nearly zero, unless a doubt says otherwise. Forces had an SCF tolerance of 1e-6 eV an atom, which is looser than the default. Each energy had the default, and the program's search for lower electronic states.", "PBEsol": "Converged in the same way at its own lattice constant (-0.2%), with a cutoff of 420 eV. Its points began at r²SCAN+rVV10's, and it had no search of its own for other sites or paths.", "RPBE": "Converged in the same way at its own lattice constant (+1.1%), with a cutoff of 420 eV. Its points began at r²SCAN+rVV10's, and it had no search of its own for other sites or paths.", "search": "The learned potential PET-MAD-S v1.6.0, corrected to this case's 36 r²SCAN+rVV10 points, proposed the structures. From 14 unlike places it found 2 sites and traced 4 paths between sites, and 2 exchanges with one surface atom, of which DFT followed the lowest if it came within about 0.6 eV of the hops. Every energy here is DFT's, but which sites a saddle joins, and the stability of each point in other directions, rest on that corrected potential.", "left_out": "The energies have no zero-point or thermal part, and no spin–orbit coupling. The cell is neutral, and the surface has no defects but those named."}, "known_errors": ["No measurement on a strained, capped, alloyed or partly covered metal was compared. Against 87 measured barriers on flat faces, mostly of metals, r²SCAN+rVV10's median error is 26% (0.08 eV), more often too high than too low, which misses our mark of 20%. Between cases that share an adatom or a substrate and differ by over 0.1 eV, it has the right order in 169 of 186 pairs, with a mean error of 47% of the mean difference. The measurements have errors too, and those of different laboratories sometimes differ severalfold. On the 67 that all three have, the median errors are 25% in r²SCAN+rVV10, 26% in PBEsol and 19% in RPBE.", "Against 26 measured adsorption energies of metal atoms, nearly all on metals, r²SCAN+rVV10's median error is 26% (0.53 eV; always guessing the measured median gives 15%), and it binds too strongly in 21. That misses our mark of 10%.", "A harder search from other starts, begun on another potential, was made for 24 random cases of this sort. It changed none of 31 barriers by over 0.03 eV, and 2 more had a value in only one of the searches. Rearranged structures are only met by chance, and it met one over 0.1 eV below the usual search's lowest in 1 of those cases. In one its lowest site was 1.6 eV (20%) higher.", "In 15 random cases on flat metals, two more layers with a finer k-mesh and more vacuum changed barriers by a mean of 0.01 eV (2% of their mean size) and at most 0.03 eV, and adsorption energies by a mean of 0.04 eV (1% or less of their mean size) and at most 0.14 eV. In 1 case the larger cell gave no barrier. In one more the two cells' lowest sites were unlike structures, 2.8 eV apart.", "In 11 random cases on flat metals, a wider cell changed barriers by a mean of 0.01 eV (3% of their mean size) and at most 0.07 eV, and adsorption energies by a mean of 0.04 eV (1% of their mean size) and at most 0.11 eV. In one more the two cells' lowest sites were unlike structures, 1.1 eV apart."], "meanings": "An adsorption energy is from the clean slab and the free atom, and is negative where the atom binds. A barrier for hopping is the highest saddle on the lowest route that was found from the adatom's lowest site to a copy of it, less that site's energy. A structure counts as rearranged, and not as a site, if an atom of the slab has left its place, or if the adatom lies over 2 Å below where it would touch the slab from above (by covalent radii). In an exchange the adatom takes a surface atom's place, and that atom becomes the adatom. Its barrier also counts from the lowest site.", "doubts": ["Some of these results are doubtful; see the notes after them."], "energies_eV": {"barrier for hopping, in the easiest direction": {"r²SCAN+rVV10": 1.779, "PBEsol": 1.822, "RPBE": 1.688}, "barrier for exchange with a surface atom": {"r²SCAN+rVV10": 1.652, "PBEsol": 1.739, "RPBE": 1.487}, "adsorption energy": {"r²SCAN+rVV10": -4.309, "PBEsol": -5.364, "RPBE": -4.224}, "energy after an exchange, from the adatom's lowest site": {"r²SCAN+rVV10": -2.361}, "adsorption energy in the rearranged structure": {"r²SCAN+rVV10": -7.067}}, "agreement_between_methods": ["The barrier for hopping spans 0.134 eV among these 3 methods, or 8% of their mean size.", "The adsorption energy spans 1.140 eV among these 3 methods, or 25% of their mean size.", "Of the easiest hop and exchange, exchange is lower in r²SCAN+rVV10, PBEsol and RPBE.", "They agree on the sign of each energy that more than one of them gives."], "rates_per_second": {"about": "At 25, 100, 250 and 400 °C, for crossing one copy of that saddle from the site that its barrier counts from, by transition-state theory with no tunnelling or recrossing. Every method takes r²SCAN+rVV10's prefactors, which treat the adatom alone, on a held slab, as a quantum harmonic oscillator. The prefactors haven't been checked against measurements, and an error of 0.1 eV in a barrier changes a rate 49-fold at 25 °C and 5.6-fold at 400 °C.", "hopping, in the easiest direction": {"prefactor": "8.6e12, 8.5e12, 8.4e12, 8.3e12 (from vibrations of 3.5, 3.8 and 7.3 THz at the site, and 2.2 and 5.4 THz across the saddle)", "r²SCAN+rVV10": "7.3e-18, 8.0e-12, 6.1e-5, 4.0e-1", "PBEsol": "1.4e-18, 2.1e-12, 2.3e-5, 1.9e-1", "RPBE": "2.5e-16, 1.4e-10, 4.6e-4, 1.9e0", "fastest_over_slowest": "1.8e2, 65, 20, 10"}, "exchange with a surface atom": {"prefactor": "8.6e12, 8.5e12, 8.4e12, 8.3e12 (assumed to be that for hopping in the easiest direction, so these rates may be tenfold off or more)", "r²SCAN+rVV10": "1.0e-15, 4.1e-10, 1.0e-3, 3.6e0", "PBEsol": "3.5e-17, 2.8e-11, 1.5e-4, 7.9e-1", "RPBE": "6.3e-13, 7.0e-8, 4.0e-2, 6.1e1", "fastest_over_slowest": "1.8e4, 2.5e3, 2.7e2, 77"}}, "routes_in_r²SCAN+rVV10": {"barrier for hopping, in the easiest direction": "Routes of this height span the whole plane. On the corrected potential one of them has 2 moves, of 3.4 and 2.1 Å, and advances by (-1.8, 5.2) Å.", "barrier for exchange with a surface atom": "On the corrected potential the Pb atom that is pushed out ends 4.9 Å from where the adatom was."}, "sites_and_saddles_in_r²SCAN+rVV10": {"lowest site": {"place": "0.2 Å from a threefold site", "nearest_neighbours_A": "2 W at 2.48, 1 W at 2.58", "height_over_the_clean_slab's_outermost_atom_A": 1.0, "most_displaced_atom_of_the_slab": "Pb, by 0.35 Å", "adatom's_Bader_charge_e": -0.1, "adatom's_Hirshfeld_moment_muB": 0.0, "change_in_the_work_function_eV": -0.41, "atoms_around_the_adatom_A": "Mo 0.00 0.00 0.00; W 1.33 0.99 -1.84; W -0.49 -1.58 -1.84; W -1.46 1.03 -1.86; Pb 2.27 -1.61 -0.65; Pb -3.30 -1.63 -1.05; Pb 0.43 3.66 -1.06; W 0.44 -0.31 -4.02"}, "saddle of the hop": {"energy_over_the_lowest_site_eV": 1.779, "place": "the site atop an atom", "nearest_neighbours_A": "1 W at 2.25", "height_over_the_clean_slab's_outermost_atom_A": 1.24, "most_displaced_atom_of_the_slab": "Pb, by 0.40 Å", "adatom's_Bader_charge_e": 0.2, "adatom's_Hirshfeld_moment_muB": 1.97, "cell's_moment_muB": 1.42, "change_in_the_work_function_eV": -0.19, "adatom's_rough_share_of_the_motion_along_the_path": 0.91, "atoms_around_the_adatom_A": "Mo 0.00 0.00 0.00; W 0.00 0.00 -2.25; Pb -2.83 -0.05 -0.86; Pb 2.83 0.05 -0.86; W -0.92 2.56 -2.10; W 0.92 -2.56 -2.10; W -1.82 -2.56 -2.14; W 1.83 2.56 -2.14"}, "saddle of the exchange": {"energy_over_the_lowest_site_eV": 1.652, "nearest_neighbours_A": "1 W at 2.42, 1 W at 2.43", "height_over_the_clean_slab's_outermost_atom_A": 0.9, "most_displaced_atom_of_the_slab": "Pb, by 1.90 Å, with its neighbours 2 W at 2.82, 1 Mo at 2.90 Å", "adatom's_Bader_charge_e": 0.09, "adatom's_Hirshfeld_moment_muB": 1.27, "cell's_moment_muB": 1.17, "change_in_the_work_function_eV": 0.02, "adatom's_rough_share_of_the_motion_along_the_path": 0.54, "atoms_around_the_adatom_A": "Mo 0.00 0.00 0.00; W 1.44 0.86 -1.75; W -0.33 -1.64 -1.75; Pb -2.35 1.65 0.38; W 2.41 -1.71 -1.73; W 0.62 3.41 -1.75; W -3.02 -1.73 -1.75; W 0.59 -0.42 -3.94"}, "end of the exchange": {"energy_over_the_lowest_site_eV": -2.361, "nearest_neighbours_A": "2 W at 2.68, 2 W at 2.72, 2 W at 2.74, 1 W at 3.12, 1 W at 3.14, 1 Pb at 3.15, 2 W at 3.19", "height_over_the_clean_slab's_outermost_atom_A": -0.79, "most_displaced_atom_of_the_slab": "Pb, by 2.66 Å, with its neighbours 2 W at 2.87, 1 Mo at 3.15, 1 W at 3.23 Å", "place": "in the place of the atom that it pushed out", "adatom's_Bader_charge_e": 0.16, "adatom's_Hirshfeld_moment_muB": 0.0, "change_in_the_work_function_eV": 0.17, "atoms_around_the_adatom_A": "Mo 0.00 0.00 0.00; W 0.87 -2.53 -0.09; W 2.67 0.02 -0.09; W -0.90 -1.30 -2.22; W 0.93 1.28 -2.21; W -2.74 -0.11 -0.07; W -0.81 2.62 -0.06; W -1.79 1.27 -2.22; W 1.82 -1.28 -2.22; Pb -1.78 1.26 2.27; W -1.82 -2.61 -0.07; W 1.85 2.59 -0.07"}, "other site 1": {"energy_over_the_lowest_site_eV": 0.699, "nearest_neighbours_A": "1 W at 2.39, 2 W at 2.61, 1 Pb at 2.71", "height_over_the_clean_slab's_outermost_atom_A": 0.97, "most_displaced_atom_of_the_slab": "Pb, by 0.97 Å, with its neighbours 1 Mo at 2.71, 2 W at 2.88, 1 W at 2.89, 2 W at 3.08 Å", "adatom's_Bader_charge_e": -0.08, "adatom's_Hirshfeld_moment_muB": 0.0, "change_in_the_work_function_eV": -0.26, "atoms_around_the_adatom_A": "Mo 0.00 0.00 0.00; W -0.85 -1.20 -1.89; W 1.89 -0.55 -1.72; W -1.15 1.60 -1.72; Pb 1.55 2.20 -0.36; W 0.19 0.28 -3.99; W 0.11 -3.71 -1.84; W -3.53 -1.13 -1.84"}, "rearranged structure": {"energy_over_the_lowest_site_eV": -2.759, "nearest_neighbours_A": "3 W at 2.67, 1 W at 2.68, 1 W at 2.70, 1 Pb at 2.91, 1 W at 3.10, 1 W at 3.12, 1 W at 3.18", "height_over_the_clean_slab's_outermost_atom_A": -0.83, "most_displaced_atom_of_the_slab": "W, by 2.83 Å, with its neighbours 1 W at 2.67, 2 W at 2.69, 1 W at 2.71, 1 W at 2.73, 1 Pb at 2.90, 1 W at 3.07, 1 W at 3.14, 1 W at 3.15 Å", "adatom's_Bader_charge_e": 0.13, "adatom's_Hirshfeld_moment_muB": 0.0, "change_in_the_work_function_eV": 0.18, "atoms_around_the_adatom_A": "Mo 0.00 0.00 0.00; W 0.87 -2.52 -0.06; W -0.96 -1.26 -2.15; W 2.67 -0.02 0.01; W 0.89 1.30 -2.16; W -0.87 2.55 -0.05; Pb -2.80 -0.01 0.81; W 1.79 -1.27 -2.19; W -1.83 1.30 -2.17; W 1.84 2.60 0.01; W -1.84 -2.62 -0.05"}}, "clean_surface": {"work_function_eV": {"r²SCAN+rVV10": 4.27, "PBEsol": 4.27, "RPBE": 3.98}}, "free_atom": {"moment_muB": {"r²SCAN+rVV10": 6.0, "PBEsol": 6.0, "RPBE": 6.0}}, "notes_on_the_results": {"doubts": ["The search met a structure in which the atom has gone beneath the surface, or displaced or reacted with its atoms, and which is 2.76 eV lower in r²SCAN+rVV10. So any barriers are those of a metastable adatom, and the barrier to that structure, which wasn't calculated, may be lower."]}, "run_times": ["r²SCAN+rVV10 relaxation of a bulk metal in the DFT code (1 atoms): 9 s on 8 vCPUs (AMD EPYC).", "r²SCAN+rVV10 relaxation of a clean slab (64 atoms): 468 s on 16 vCPUs (AMD EPYC).", "search for sites and paths on the learned potential PET-MAD-S v1.6.0 (65 atoms): 322 s on 8 vCPUs (Intel Xeon).", "r²SCAN+rVV10 single points that steer the search in the DFT code, 7 runs (65 atoms): 84 to 525 s each on 16 vCPUs (AMD EPYC, AMD EPYC 9755, AMD EPYC 9R45, Intel Xeon).", "search for sites and paths on the learned potential PET-MAD-S v1.6.0, corrected to the DFT points so far, 3 runs (65 atoms): 193 to 367 s each on 8 vCPUs (AMD EPYC, Intel Xeon).", "r²SCAN+rVV10 points that settle a minimum, and its search for lower states, in the DFT code, 4 runs (65 atoms): 418 to 1,254 s each on 16 vCPUs (AMD EPYC 9R45, Intel Xeon, Intel Xeon 6975P-C).", "r²SCAN+rVV10 points that settle a saddle, and its search for lower states, in the DFT code, 2 runs (65 atoms): 597 to 1,492 s each on 16 vCPUs (AMD EPYC, AMD EPYC 9755).", "r²SCAN+rVV10 single point of a clean slab, with the search for lower states, in the DFT code (64 atoms): 871 s on 16 vCPUs (AMD EPYC 9755).", "r²SCAN+rVV10 states of a free atom in the DFT code (1 atoms): 25 s on 8 vCPUs (AMD EPYC).", "r²SCAN+rVV10 single points for the adatom's vibrations in the DFT code, 2 runs (65 atoms): 250 to 492 s each on 16 vCPUs (AMD EPYC, Intel Xeon).", "PBEsol relaxation of a bulk metal in the DFT code (1 atoms): 8 s on 8 vCPUs (AMD EPYC).", "PBEsol relaxation of a clean slab, 2 runs (64 atoms): 50 to 283 s each on 16 vCPUs (AMD EPYC 9755, Intel Xeon).", "PBEsol single point of a clean slab, with the search for lower states, in the DFT code (64 atoms): 307 s on 16 vCPUs (Intel Xeon 6975P-C).", "PBEsol states of a free atom in the DFT code (1 atoms): 10 s on 8 vCPUs (AMD EPYC).", "PBEsol points that settle a minimum, and its search for lower states, in the DFT code (65 atoms): 333 s on 16 vCPUs (AMD EPYC).", "PBEsol points that settle a saddle, and its search for lower states, in the DFT code, 2 runs (65 atoms): 928 to 1,193 s each on 16 vCPUs (AMD EPYC 9755, Intel Xeon).", "RPBE relaxation of a bulk metal in the DFT code (1 atoms): 7 s on 8 vCPUs (AMD EPYC).", "RPBE relaxation of a clean slab, 2 runs (64 atoms): 42 to 316 s each on 16 vCPUs (AMD EPYC, Intel Xeon).", "RPBE single point of a clean slab, with the search for lower states, in the DFT code (64 atoms): 312 s on 16 vCPUs (Intel Xeon).", "RPBE states of a free atom in the DFT code (1 atoms): 9 s on 8 vCPUs (AMD EPYC).", "RPBE points that settle a minimum, and its search for lower states, in the DFT code (65 atoms): 545 s on 16 vCPUs (Intel Xeon 6975P-C).", "RPBE points that settle a saddle, and its search for lower states, in the DFT code, 2 runs (65 atoms): 866 to 1,295 s each on 16 vCPUs (AMD EPYC, Intel Xeon)."]}